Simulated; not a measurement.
{"formula": "Ac2AgIrO8", "space_group": "P-1", "property": "electric field gradients and quadrupole couplings", "method": {"name": "r²SCAN", "program": "dft", "known_error": "These runs use the DFT code's usual PAW data, as the ground state did."}, "notes": ["The gradients are for atoms at rest. Vzz is the tensor's principal value of largest size. A coupling is the size of eQVzz/h, for the isotope's tabulated quadrupole moment Q (Stone, IAEA, INDC(NDS)-0833, 2021). A site's number counts its element's sites in the structure's order.", "Spin–orbit coupling is left out, which can move the gradients at and beside Ir. In our tests it moved some heavy elements' by next to nothing, and Bi's in Bi₂Se₃ by over half.", "We haven't compared a gradient at Ac with measurement, so the known error doesn't cover it.", "The gradients are those of the magnetic state, whose order, uneven filling of the orbitals or slight distortion can give a site a gradient or an asymmetry that the structure's symmetry forbids. Where it makes a site's atoms differ, the largest is given. An NQR line leaves out the hyperfine field of that order, which would split it.", "The gradient at Ir depends on how its open d shell is filled, which spin–orbit coupling, left out here, can change. In our tests on four salts of Fe with nearly degenerate d orbitals, the splittings were mostly 1.6 to 3 times too large.", "The remaining notes are on the crystal's structure and ground state.", "Without a U, r²SCAN can turn an insulating oxide or halide with moments into a metal.", "The magnetic orders were compared without spin–orbit coupling, which is strong on Ir, and can change which is lowest.", "r²SCAN can give a metal moments that are too large, or that the real one lacks, and can choose the wrong order."], "caution": "Some of these results are doubtful; see the notes after them.", "values": {"sites": {"Ag": {"Vzz_1e21_V_per_m2": -5.61, "asymmetry": 0.18}, "Ac": {"Vzz_1e21_V_per_m2": -28.7, "asymmetry": 0.22}, "Ir": {"Vzz_1e21_V_per_m2": 16.1, "asymmetry": 0.59, "Vzz_axis": "towards a neighbouring O", "isotope": "191Ir", "quadrupole_coupling_size_MHz": 318, "highest_NQR_line_MHz": 168}, "O1": {"Vzz_1e21_V_per_m2": 12.4, "asymmetry": 0.83, "isotope": "17O", "quadrupole_coupling_size_MHz": 7.69, "highest_NQR_line_MHz": 2.09}, "O2": {"Vzz_1e21_V_per_m2": 2.74, "asymmetry": 0.62, "isotope": "17O", "quadrupole_coupling_size_MHz": 1.69, "highest_NQR_line_MHz": 0.478}, "O3": {"Vzz_1e21_V_per_m2": 12.7, "asymmetry": 0.19, "isotope": "17O", "quadrupole_coupling_size_MHz": 7.84, "highest_NQR_line_MHz": 2.33}, "O4": {"Vzz_1e21_V_per_m2": 3.45, "asymmetry": 0.43, "isotope": "17O", "quadrupole_coupling_size_MHz": 2.13, "highest_NQR_line_MHz": 0.619}}}, "structure": {"cell": {"a": 4.404, "b": 5.428, "c": 7.209, "alpha": 84.51, "beta": 87.71, "gamma": 84.33}, "sites": [["Ag", "1a", 0, 0, 0], ["Ac", "2i", 0.3015, 0.485, 0.7546], ["Ir", "1b", 0, 0, 0.5], ["O", "2i", 0.2086, 0.0112, 0.7419], ["O", "2i", 0.2123, 0.2491, 0.3769], ["O", "2i", 0.2183, 0.6626, 0.0613], ["O", "2i", 0.2952, 0.7526, 0.4388]], "relaxed_in": "r²SCAN", "starting_structure": "a calculated one from the Alexandria database"}, "ground_state": {"method": "r²SCAN", "program": "dft", "energy_above_hull_meV_per_atom": 72, "magnetic_order": "antiferromagnetic"}, "notes_on_the_results": {"notes": ["By Löwdin's projections in the DFT code, Ir's d orbitals hold 6.50 electrons, and dxy + dx²−y² − (dxz + dyz)/2 − dz² is −0.32, with z along the axis of Vzz. These counts move charge from anions to cations, so they compare only between sites with like neighbours, and to about 0.03 electron. A positive imbalance makes Vzz more positive, but uneven p orbitals, which aren't counted, often outweigh it.", "The gradient at Ir is less sure than the known error says.", "At Ag, Ac, O1, O2, O3 and O4, a coarser mesh of k-points may change the gradient by up to a quarter, or by 0.04 × 10²¹ V/m² where it is small.", "Where the asymmetry is near 1, Vzz's sign and axis say little.", "The remaining notes are on the crystal's structure and ground state.", "We don't give the band gap with spin–orbit coupling, which is in doubt."]}, "run_times": {"this_property": ["r²SCAN single point with electric field gradients (24 atoms, 588 k-points, spin-polarised): 4.8 min on 16 vCPUs (Intel Xeon).", "r²SCAN single point with electric field gradients on a coarser k-mesh as a check (24 atoms, 270 k-points, spin-polarised): 2.8 min on 16 vCPUs (Intel Xeon).", "r²SCAN single point (24 atoms, 288 k-points, spin-polarised): 4.0 min on 16 vCPUs (Intel Xeon).", "Together these used 3.1 vCPU-hours."]}}